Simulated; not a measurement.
{"material": "amorphous SiO₂/largely crystalline HfO₂ with an oxide layer of 75% Ti and 25% Ta", "family": "dipole layers between amorphous silica and largely crystalline hafnia", "design": {"dopant": "Ti", "codopant": "Ta", "share": 25}, "added_cations_1e14_per_cm2": {"Ta": 1.81, "Ti": 5.44}, "method": "Learned potentials made this structure. NEP89 quenched the two films, and PET-MAD relaxed them, and then, with every mass set to 25 u, melted the middle of the stack at 5000 K, held it at 3200 K for 4.5 ps, cooled it to 1400 K in 9 ps and then to 100 K, and relaxed it. r²SCAN at 500 eV (PAW, Γ point, dipole correction) then relaxed it for up to 12 steps, towards 0.12 eV/Å. Atoms tagged 0 stayed where the potentials put them, and those tagged 2 moved as one body. The undoped stacks' and crystalline oxides' values were calculated beforehand in the DFT code, with the same PAW files. A threshold shift is the vacuum step of a blank, which is the same stack with a layer of HfO₂, less this stack's.", "check_against_measurements": "This method missed its check: for six elements, differences between mean shifts were 0.32 V off, where 0.25 was allowed and predicting no change gives 0.44. That supports a large change's direction, and not its size. The other quantities are unchecked. Measured with Ti alone, in other stacks: about +0.25 V for 1 nm of its oxide (Maeng et al., Applied Physics Letters 96, 082905, 2010).", "limits": "There is no silicon channel, gate metal or fixed charge, and the layer was put at the interface by hand. The potentials have no explicit long-range electrostatics. PET-MAD's energies favour large dipoles more than r²SCAN's do, so it probably exaggerates differences between layers. The slab's free faces can set its gap. The melt's height is fixed by an assumed volume for each oxide, which the added thickness mostly repeats.", "note": "This is one small glass. Its step scatters from glass to glass by 0.6 to 1.2 V, depending on the layer, so only the mean of many is a prediction. A state's shares are as the DFT code divides it among the atoms, and another division would give other shares.", "zero_of_the_shifts": "The blank only adds HfO₂ to HfO₂, which should shift nothing, yet its vacuum step lies 0.26 ± 0.05 V from that of the stack with no layer, for an unknown cause. So the zero of these shifts is unsure by about that much, and those from the blank were mostly more negative than the measured ones.", "threshold_shift_of_all_cells_V": {"mean": -0.002, "standard_error": 0.066, "cells": 128, "mean_from_the_stack_with_no_layer": 0.263}, "r2SCAN": {"vacuum_step_hafnia_less_silica_eV": -1.796, "slab_gap_eV": 2.983, "highest_filled_state_shares": {"O": 0.95, "Si": 0.0, "Hf": 0.05, "Ta": 0.0, "Ti": 0.0}, "lowest_empty_state_shares": {"O": 0.19, "Si": 0.0, "Hf": 0.02, "Ta": 0.01, "Ti": 0.78}, "threshold_shift_V": 0.335, "largest_force_left_eV_per_angstrom": 0.119, "dopants": {"Ta": {"effective_coordination_number": 5.42, "oxygen_bond_angstrom": 1.973, "share_of_its_oxygens_on_Si": 0.25, "share_of_its_oxygens_on_Hf": 0.83}, "Ti": {"effective_coordination_number": 4.4, "oxygen_bond_angstrom": 1.875, "share_of_its_oxygens_on_Si": 0.4, "share_of_its_oxygens_on_Hf": 0.64}}, "Si_O_Si_bridges": 39, "oxygens_on_one_Si": 18, "O_O_bonds": 0}, "structure_from_the_learned_potentials": {"cell_angstrom": [10.5, 10.5, 29.0], "elements": "O Si O O O O O O O O O O O Si Si Si O O Si Si O O O O Si Si O Si Si O Si O Si O O O O Si O Si Si O O O Si O O O O O Si O O O O O O O Si O Si O Si O O Si Si Si Si O O O Hf O O Hf Hf O O O O O O O O O O O O Hf O O O Hf O Hf O O O O O O Hf O Hf O O Hf Hf Hf O O Hf O O O Hf Hf O O O O Hf O Hf Hf O Hf O Hf O Hf O O Hf Hf O O O Hf O O O Hf Ta O Ti O O O O Ti O O O O O Ti O O Ta O Ti O O O Ti O Ti", "tags": "0110011100010000110011011111000110010011100000101001011000011110001100111112112222211121222111121121222111221121222211221121212211222112221112121111111111111111111111111", "positions_angstrom": [[9.02, 7.674, 6.06], [9.982, 8.425, 11.201], [3.236, 7.391, 10.65], [6.569, 7.898, 8.67], [5.704, 0.952, 7.712], [1.786, 8.351, 18.478], [8.282, 4.066, 14.973], [1.011, 2.888, 11.492], [7.184, 9.766, 6.122], [5.627, 4.313, 5.494], [6.888, 3.154, 7.379], [9.226, 4.04, 12.49], [9.786, 10.264, 6.02], [10.114, 6.482, 6.398], [3.222, 9.884, 6.34], [6.782, 3.162, 5.75], [10.216, 8.255, 12.834], [2.228, 6.768, 14.019], [4.653, 4.762, 6.76], [9.652, 3.538, 6.034], [7.071, 10.082, 10.074], [1.976, 9.504, 9.785], [3.261, 10.345, 7.892], [5.665, 2.485, 9.807], [4.417, 6.611, 11.41], [2.027, 7.881, 9.734], [2.56, 1.622, 9.826], [7.82, 5.674, 15.034], [9.175, 4.836, 8.656], [6.327, 1.685, 5.26], [5.993, 0.391, 6.188], [9.747, 10.032, 11.132], [2.962, 7.655, 15.124], [0.166, 2.249, 5.893], [3.303, 5.57, 6.335], [6.363, 3.46, 12.142], [5.41, 5.811, 7.726], [2.508, 6.942, 6.752], [3.965, 1.294, 14.204], [5.346, 2.446, 11.402], [7.735, 8.806, 9.35], [2.224, 7.022, 8.345], [3.272, 8.268, 6.26], [9.987, 6.098, 7.99], [8.67, 9.215, 6.55], [1.891, 0.118, 5.719], [8.529, 7.94, 10.532], [4.352, 3.371, 7.596], [5.714, 0.968, 12.205], [10.084, 5.055, 5.588], [0.534, 0.724, 6.422], [9.951, 4.491, 10.047], [1.067, 7.062, 6.041], [2.647, 9.175, 14.709], [5.513, 6.06, 10.323], [8.748, 9.251, 8.172], [8.274, 3.358, 5.179], [9.363, 3.619, 7.618], [5.638, 2.512, 8.185], [3.779, 2.712, 11.707], [5.503, 1.003, 13.896], [3.688, 5.443, 12.312], [0.024, 4.188, 11.546], [4.597, 10.316, 5.62], [0.81, 0.624, 8.052], [6.348, 6.304, 8.925], [2.34, 1.993, 11.39], [2.312, 5.368, 13.208], [2.168, 0.381, 8.942], [7.698, 5.417, 8.92], [5.12, 7.69, 12.382], [0.59, 7.562, 10.421], [7.918, 10.379, 11.813], [8.249, 1.554, 16.915], [3.712, 8.963, 20.088], [1.933, 0.811, 23.389], [1.785, 9.976, 19.672], [7.12, 8.772, 20.188], [3.682, 7.209, 23.82], [3.682, 10.016, 23.761], [7.181, 10.018, 23.769], [7.184, 1.96, 23.819], [3.683, 4.767, 23.766], [8.458, 1.586, 12.555], [7.663, 0.82, 19.577], [2.522, 7.104, 16.644], [8.923, 4.814, 21.813], [2.351, 4.182, 17.877], [8.932, 7.535, 22.005], [8.932, 0.813, 23.391], [5.431, 10.062, 21.807], [7.164, 3.705, 20.183], [0.05, 8.386, 15.835], [5.621, 10.034, 19.502], [0.086, 9.032, 20.289], [1.933, 6.061, 23.393], [9.071, 7.956, 18.157], [3.576, 3.631, 20.124], [8.922, 10.062, 21.807], [8.723, 3.704, 18.198], [7.181, 4.769, 23.774], [5.432, 4.813, 21.812], [5.434, 0.812, 23.393], [4.541, 7.563, 15.347], [5.599, 5.245, 19.59], [7.917, 5.773, 16.678], [3.683, 1.957, 23.819], [0.184, 3.398, 22.293], [10.083, 0.713, 16.419], [1.894, 4.834, 19.728], [1.93, 4.809, 21.811], [2.133, 0.679, 12.308], [3.685, 8.647, 22.29], [1.934, 2.283, 22.001], [5.433, 7.534, 22.008], [1.93, 10.058, 21.806], [0.397, 7.223, 17.45], [9.028, 4.931, 19.775], [0.181, 10.017, 23.759], [0.184, 7.209, 23.819], [3.557, 6.237, 19.508], [5.863, 10.08, 14.662], [0.183, 8.646, 22.289], [3.0, 2.327, 16.422], [7.183, 3.403, 22.296], [8.836, 9.687, 19.493], [7.184, 7.211, 23.821], [3.684, 3.398, 22.293], [0.23, 6.044, 19.188], [7.015, 2.362, 18.496], [0.185, 1.958, 23.818], [8.932, 6.064, 23.396], [5.435, 2.285, 22.007], [7.449, 6.119, 19.321], [6.008, 7.939, 14.096], [5.434, 6.062, 23.397], [8.933, 2.286, 22.005], [0.182, 4.768, 23.764], [5.206, 1.454, 19.417], [3.772, 2.478, 18.342], [5.508, 6.947, 18.103], [1.933, 7.532, 22.003], [0.233, 3.708, 20.21], [7.182, 8.652, 22.293], [9.235, 8.383, 14.458], [6.657, 1.96, 14.48], [2.409, 0.342, 14.079], [9.067, 6.498, 14.401], [7.032, 9.534, 17.757], [5.475, 3.867, 18.192], [4.451, 9.395, 17.857], [7.358, 7.469, 17.553], [0.147, 2.769, 16.343], [1.025, 5.295, 12.216], [2.447, 1.153, 18.986], [8.761, 10.212, 15.273], [0.18, 5.35, 16.552], [9.377, 4.107, 16.546], [6.506, 5.963, 14.211], [5.779, 1.372, 17.041], [3.702, 7.752, 18.216], [7.459, 8.017, 15.717], [1.885, 3.611, 16.121], [10.388, 0.011, 18.251], [2.26, 4.235, 14.403], [7.705, 8.906, 13.177], [6.932, 0.282, 16.238], [0.971, 0.792, 14.995], [7.812, 3.086, 13.209]]}, "structure_after_r2SCAN": {"cell_angstrom": [10.5, 10.5, 29.0], "elements": "O Si O O O O O O O O O O O Si Si Si O O Si Si O O O O Si Si O Si Si O Si O Si O O O O Si O Si Si O O O Si O O O O O Si O O O O O O O Si O Si O Si O O Si Si Si Si O O O Hf O O Hf Hf O O O O O O O O O O O O Hf O O O Hf O Hf O O O O O O Hf O Hf O O Hf Hf Hf O O Hf O O O Hf Hf O O O O Hf O Hf Hf O Hf O Hf O Hf O O Hf Hf O O O Hf O O O Hf Ta O Ti O O O O Ti O O O O O Ti O O Ta O Ti O O O Ti O Ti", "tags": "0110011100010000110011011111000110010011100000101001011000011110001100111112112222211121222111121121222111221121222211221121212211222112221112121111111111111111111111111", "positions_angstrom": [[9.02, 7.674, 6.06], [10.003, 8.599, 11.101], [3.238, 7.43, 10.634], [6.569, 7.898, 8.67], [5.704, 0.952, 7.712], [1.889, 8.82, 18.262], [8.358, 4.405, 14.861], [1.073, 3.022, 11.485], [7.184, 9.766, 6.122], [5.627, 4.313, 5.494], [6.888, 3.154, 7.379], [9.361, 4.331, 12.503], [9.786, 10.264, 6.02], [10.114, 6.482, 6.398], [3.222, 9.884, 6.34], [6.782, 3.162, 5.75], [10.311, 8.595, 12.733], [2.255, 7.051, 13.919], [4.653, 4.762, 6.76], [9.652, 3.538, 6.034], [7.039, 10.155, 9.992], [2.006, 9.531, 9.81], [3.261, 10.345, 7.892], [5.758, 2.57, 9.786], [4.494, 6.771, 11.376], [2.028, 7.904, 9.717], [2.565, 1.67, 9.77], [7.932, 6.017, 14.877], [9.175, 4.836, 8.656], [6.327, 1.685, 5.26], [5.993, 0.391, 6.188], [9.783, 10.204, 10.902], [3.058, 7.93, 14.989], [0.166, 2.249, 5.893], [3.303, 5.57, 6.335], [6.386, 3.728, 12.067], [5.41, 5.811, 7.726], [2.508, 6.942, 6.752], [4.096, 1.655, 14.133], [5.395, 2.665, 11.351], [7.709, 8.841, 9.335], [2.224, 7.022, 8.345], [3.272, 8.268, 6.26], [9.987, 6.098, 7.99], [8.67, 9.215, 6.55], [1.891, 0.118, 5.719], [8.53, 8.052, 10.546], [4.352, 3.371, 7.596], [5.79, 1.207, 12.147], [10.084, 5.055, 5.588], [0.534, 0.724, 6.422], [9.989, 4.523, 10.023], [1.067, 7.062, 6.041], [2.763, 9.472, 14.643], [5.539, 6.097, 10.326], [8.748, 9.251, 8.172], [8.274, 3.358, 5.179], [9.363, 3.619, 7.618], [5.638, 2.512, 8.185], [3.817, 2.929, 11.575], [5.617, 1.294, 13.824], [3.837, 5.658, 12.379], [0.129, 4.353, 11.502], [4.597, 10.316, 5.62], [0.81, 0.624, 8.052], [6.348, 6.304, 8.925], [2.404, 2.145, 11.307], [2.394, 5.63, 13.134], [2.168, 0.381, 8.942], [7.698, 5.417, 8.92], [5.226, 7.952, 12.205], [0.561, 7.639, 10.362], [8.002, 10.663, 11.614], [8.379, 1.926, 16.798], [3.784, 9.397, 19.92], [2.009, 1.255, 23.225], [1.843, 10.401, 19.506], [7.199, 9.176, 20.035], [3.758, 7.654, 23.656], [3.758, 10.461, 23.597], [7.257, 10.462, 23.605], [7.26, 2.404, 23.655], [3.759, 5.211, 23.602], [8.508, 1.924, 12.278], [7.716, 1.195, 19.411], [2.641, 7.437, 16.53], [8.999, 5.258, 21.649], [2.432, 4.555, 17.734], [9.007, 7.979, 21.841], [9.008, 1.257, 23.227], [5.507, 10.506, 21.644], [7.252, 4.133, 20.02], [0.156, 8.813, 15.722], [5.728, 10.462, 19.337], [0.165, 9.407, 20.121], [2.009, 6.506, 23.229], [9.16, 8.322, 18.006], [3.69, 4.08, 19.976], [8.998, 10.506, 21.643], [8.819, 4.114, 18.058], [7.256, 5.213, 23.61], [5.508, 5.257, 21.648], [5.51, 1.256, 23.229], [4.641, 7.801, 15.124], [5.669, 5.639, 19.414], [7.96, 6.14, 16.524], [3.758, 2.402, 23.655], [0.259, 3.842, 22.129], [10.198, 1.078, 16.286], [1.982, 5.252, 19.572], [2.006, 5.253, 21.647], [2.268, 0.844, 12.257], [3.76, 9.091, 22.126], [2.009, 2.727, 21.838], [5.509, 7.978, 21.844], [2.006, 10.502, 21.642], [0.495, 7.639, 17.316], [9.122, 5.365, 19.613], [0.256, 10.461, 23.595], [0.259, 7.654, 23.655], [3.631, 6.66, 19.371], [5.95, 10.379, 14.586], [0.259, 9.09, 22.125], [3.129, 2.64, 16.328], [7.259, 3.847, 22.132], [8.918, 10.067, 19.333], [7.26, 7.655, 23.658], [3.759, 3.842, 22.129], [0.347, 6.484, 19.064], [7.123, 2.764, 18.342], [0.26, 2.402, 23.654], [9.007, 6.508, 23.232], [5.511, 2.729, 21.843], [7.536, 6.532, 19.143], [6.112, 8.26, 13.911], [5.51, 6.507, 23.233], [9.009, 2.73, 21.841], [0.257, 5.212, 23.6], [5.304, 1.883, 19.28], [3.871, 2.885, 18.23], [5.586, 7.318, 17.938], [2.009, 7.976, 21.84], [0.313, 4.138, 20.045], [7.258, 9.096, 22.129], [9.333, 8.742, 14.348], [6.822, 2.221, 14.372], [2.558, 0.653, 14.034], [9.202, 6.853, 14.307], [7.174, 9.887, 17.611], [5.574, 4.264, 18.022], [4.596, 9.774, 17.696], [7.437, 7.828, 17.403], [0.243, 3.129, 16.238], [1.179, 5.478, 12.068], [2.533, 1.59, 18.889], [8.872, 10.599, 15.14], [0.225, 5.762, 16.442], [9.482, 4.478, 16.408], [6.663, 6.312, 13.991], [5.93, 1.716, 16.918], [3.793, 8.164, 18.077], [7.568, 8.381, 15.552], [1.995, 3.904, 16.023], [10.492, 0.421, 18.131], [2.312, 4.504, 14.315], [7.805, 9.277, 13.05], [7.082, 0.633, 16.102], [1.111, 1.175, 14.894], [7.886, 3.371, 13.073]]}, "run_times": ["melt and quench of 2 cells with the learned potential PET-MAD, 64 runs (169 atoms): 2,321 to 8,262 s each on 4 vCPUs (AMD EPYC, Intel Xeon).", "r²SCAN relaxation, 128 runs (169 atoms): 108 to 1,834 s each on 16 vCPUs (AMD EPYC, Intel Xeon).", "HSE06 single point, 4 runs (169 atoms): 456 to 996 s each on 16 vCPUs (AMD EPYC, Intel Xeon)."]}